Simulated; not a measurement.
{"formula": "C12H10ClF3O3", "space_group": "P-1", "property": "Bader charges", "method": {"name": "r²SCAN+rVV10, with Bader's analysis of the density", "program": "our DFT code", "known_error": "In our tests on over 100 crystals, our DFT code's and VASP's mean charges of an element differed by 0.01 e in the median, and by about 0.3 e at most, in perchlorates, where our DFT code's match a calculation with all the electrons."}, "notes": ["Sites are numbered by element in the order of the structure's list, and are given only where an element's atoms differ by 0.05 e or more.", "A Bader charge is not an oxidation state: in a salt it's usually smaller, and in an alloy it also counts how the atoms share the space.", "Our own script averages the atoms' charges, and gives any maximum of the density on a bond between two like atoms of a non-metal or metalloid to those atoms.", "The remaining notes are on the crystal's structure and ground state.", "In a crystal of molecules, the gap in r²SCAN+rVV10 was typically 35 to 45% narrower than by G₀W₀ in our tests."], "values": {"mean_charges_e": {"C": 0.42, "H": 0.07, "O": -1.19, "Cl": -0.18, "F": -0.68}, "charges_of_unlike_sites_e": {"C1": 1.87, "C2": 0.06, "C3": 0.05, "C4": -0.02, "C5": 0.03, "C6": -0.01, "C7": 0.49, "C8": -0.03, "C9": 0.57, "C10": 0.45, "C11": -0.02, "C12": 1.6, "H1": 0.12, "H2": 0.07, "H3": 0.07, "H4": 0.04, "H5": 0.11, "H6": 0.07, "H7": 0.07, "H8": 0.05, "H9": 0.06, "H10": 0.08, "O1": -1.17, "O2": -1.16, "O3": -1.24}, "mean_basin_volumes_Å3": {"C": 8.8, "H": 6.3, "O": 15.0, "Cl": 28.2, "F": 15.0}}, "structure": {"cell": {"a": 8.101, "b": 8.63, "c": 9.579, "alpha": 76.29, "beta": 67.58, "gamma": 81.46}, "sites": [["C", "2i", 0.1034, 0.189, 0.0782], ["C", "2i", 0.146, 0.3354, 0.2546], ["C", "2i", 0.1512, 0.1971, 0.2127], ["C", "2i", 0.1627, 0.2531, 0.5198], ["C", "2i", 0.1848, 0.3646, 0.3819], ["C", "2i", 0.1958, 0.2931, 0.6375], ["C", "2i", 0.2382, 0.5156, 0.3695], ["C", "2i", 0.2527, 0.4426, 0.6232], ["C", "2i", 0.2733, 0.5561, 0.4881], ["C", "2i", 0.3527, 0.7513, 0.5842], ["C", "2i", 0.394, 0.7713, 0.9879], ["C", "2i", 0.4094, 0.6453, 0.1198], ["H", "2i", 0.11, 0.4406, 0.1813], ["H", "2i", 0.1139, 0.138, 0.5358], ["H", "2i", 0.177, 0.2064, 0.7435], ["H", "2i", 0.2308, 0.7424, 0.6866], ["H", "2i", 0.2823, 0.4686, 0.716], ["H", "2i", 0.2554, 0.8111, 1.0045], ["H", "2i", 0.4665, 0.8728, -0.0226], ["H", "2i", 0.3877, 0.8751, 0.5422], ["H", "2i", 0.4613, 0.6768, 0.6123], ["H", "2i", 0.4577, 0.7236, 0.8827], ["O", "2i", 0.2482, 0.6315, 0.2393], ["O", "2i", 0.324, 0.7057, 0.4616], ["O", "2i", 0.4578, 0.4357, 0.8747], ["Cl", "2i", 0.2192, 0.0109, 0.2945], ["F", "2i", 0.0426, 0.3306, 0.0159], ["F", "2i", 0.0257, 0.9141, 0.8802], ["F", "2i", 0.2444, 0.1357, 0.9656]], "relaxed_in": "r²SCAN+rVV10", "starting_structure": "a measured one from the Crystallography Open Database"}, "ground_state": {"method": "r²SCAN+rVV10", "program": "our DFT code", "energy_above_hull_meV_per_atom": 296, "magnetic_order": "none"}, "notes_on_the_results": {"notes": ["The basins leave out 4% of the cell, where the density is under 0.001 electrons per bohr³.", "The remaining notes are on the crystal's structure and ground state.", "Its volume ends 10% smaller than in the measured structure from which it began. The calculation leaves out thermal and zero-point expansion."]}, "run_times": {"this_property": ["Our DFT code, r²SCAN+rVV10 single point with Bader charges (58 atoms, 80 k-points): 42 s on 16 vCPUs (AMD EPYC)."]}}